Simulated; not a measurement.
{"formula": "CaYAu2", "space_group": "Amm2", "property": "plasma frequency and Fermi velocity", "method": {"name": "r²SCAN", "program": "The DFT code and BoltzTraP2 26.3.1", "known_error": "In our tests on 28 metals, its plasma frequencies missed the measured ones by 13% in the median and were mostly too high, most of all in the magnets Fe and FeSn, at 1.7 and 2.6 times the measured."}, "notes": ["BoltzTraP2 interpolated the bands from 352 irreducible k-points. The sums over the Fermi surface are at 300 K, without spin–orbit coupling. The plasma frequency is Drude's, unscreened. All electrons are taken to have one mean free path λ, which isn't calculated. Correlations that make electrons heavier are left out."], "values": {"plasma_frequency_eV": 3.97, "rms_fermi_velocity_1e5_m_per_s": 5.46, "resistivity_times_mean_free_path_1e-16_ohm_m2": 18.4, "lowest_plasma_frequency_eV": 3.27, "highest_plasma_frequency_eV": 4.55, "resistivity_times_mean_free_path_along_best_axis_1e-16_ohm_m2": 15.1, "resistivity_times_mean_free_path_along_worst_axis_1e-16_ohm_m2": 27.6}, "structure": {"cell": {"a": 4.677, "b": 3.803, "c": 10.907}, "sites": [["Ca", "2a", 0, 0, 0], ["Y", "2b", 0.5, 0, 0.2749], ["Au", "2a", 0, 0, 0.7261], ["Au", "2b", 0.5, 0, 0.5541]], "relaxed_in": "r²SCAN", "starting_structure": "a calculated one from the Open Quantum Materials Database"}, "ground_state": {"method": "r²SCAN", "program": "dft", "energy_above_hull_meV_per_atom": 23, "magnetic_order": "none"}, "notes_on_the_results": {"notes": ["The plasma frequency is 4.55 eV along a, 3.98 along b and 3.27 along c, with a root mean square of 3.97. On their own k-mesh, these sums have 0.49 states per eV and atom at the Fermi level.", "The resistivity times λ is 15.1 × 10⁻¹⁶ Ω m² along a, 16.5 along b and 27.6 along c, with a harmonic mean of 18.4."]}, "run_times": {"this_property": ["r²SCAN single point with band energies, 3 runs (4 atoms, 480 k-points): from 21 s (bands at 136 k-points) to 38 s (bands at 320 k-points) on 4 vCPUs (AMD EPYC), summing to 81 s.", "BoltzTraP2, band interpolation and Boltzmann transport, 2 runs (4 atoms, 4 bands): 6 s (136 irreducible k-points) and 8 s (352 irreducible k-points) on 4 vCPUs (AMD EPYC).", "Together these used 6.3 vCPU-minutes."]}}